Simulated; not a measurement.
{"formula": "Zn2In2S5", "space_group": "P6_3mc", "property": "piezoelectric response", "method": {"name": "r²SCAN+rVV10, from the Berry phases and stresses of strained cells, the Born charges and the vibrations at Γ, at 0 K, with the response to a field in r²SCAN", "program": "dft", "known_error": "In our tests of r²SCAN on three crystals like wurtzite, d₃₃ was 2 to 20% from the measured one, and a soft crystal's coefficients, or those whose electrons' and atoms' parts largely cancel, can be much further off."}, "notes": ["The coefficients are the independent ones of one domain, in Voigt's notation, with x along a and y in the plane of a and b. e is for a held strain, and d for a free crystal. Both change sign in the inverted crystal."], "caution": "Some of these results are doubtful; see the notes after them.", "structure": {"cell": {"a": 3.864, "c": 30.315}, "sites": [["Zn", "2b", "1/3", "2/3", 0], ["Zn", "2b", "1/3", "2/3", 0.2538], ["In", "2a", 0, 0, 0.3763], ["In", "2b", "1/3", "2/3", 0.6433], ["S", "2b", "1/3", "2/3", 0.1096], ["S", "2b", "1/3", "2/3", 0.3273], ["S", "2b", "1/3", "2/3", 0.5207], ["S", "2b", "1/3", "2/3", 0.7255], ["S", "2b", "1/3", "2/3", 0.919]], "relaxed_in": "r²SCAN+rVV10", "starting_structure": "a calculated one from the Materials Project"}, "values": {"largest_longitudinal_e_C_per_m2": 1.09, "largest_longitudinal_d_pC_per_N": 13.4, "largest_shear_d_pC_per_N": 11.1, "size_of_hydrostatic_d_pC_per_N": 9.0, "largest_longitudinal_g_mV_m_per_N": 105, "largest_thickness_coupling_k2_percent": 9.9, "largest_shear_thickness_coupling_k2_percent": 3.2, "largest_clamped_film_e31f_C_per_m2": 0.27, "largest_harvesting_figure_GPa": 0.58, "e_C_per_m2": {"e15": 0.09, "e31": 0.19, "e33": 1.09}, "d_pC_per_N": {"d15": 5.4, "d31": -2.2, "d33": 13.4}, "elastic_constants_GPa": {"C11": 109, "C12": 48.8, "C13": 40.2, "C33": 94.9, "C44": 16.8}}, "ground_state": {"method": "r²SCAN+rVV10", "program": "dft", "energy_above_hull_meV_per_atom": 85, "magnetic_order": "none"}, "notes_on_the_results": {"notes": ["The longitudinal e is largest in size along c, at +1.09 C/m². Of that, −0.01 comes from the electrons with the atoms held, and +1.10 from the atoms' shifts.", "A plate's most nearly longitudinal thickness vibration has a coupling k² of up to 9.9%, with the plate's normal along c. Along it, the static permittivity with the cell held is 12.9, and the stiffness against stretching is 95 GPa. A shear thickness vibration's k² is up to 3.2%, with the normal along any direction 47° from c. Its motion is along (x, y, z) = (−0.64, 0.00, 0.77) if the normal lies between x and z, with an e of 0.34 C/m² in size and a stiffness at zero field of 30.5 GPa. The static permittivity along that normal is 12.5.", "In a film that its substrate holds in the plane, the transverse coefficient e₃₁,f, which is the charge on its faces for a stretch in the plane, is up to 0.27 C/m² in size, with the film's normal along c. With that normal, e₃₁,f is −0.27 C/m² for any stretch in the plane. Of the −0.27, +0.08 comes from the electrons with the atoms held, and −0.35 from the atoms' shifts. The harvesting figure e₃₁,f²/ε is up to 0.58 GPa, with the normal along c, where the film's relative permittivity is 14.3.", "In size, the largest longitudinal d is 13.4 pC/N, along c. The largest voltage coefficient g of a plate with electrodes on its faces, which is d over the free crystal's permittivity, both along its normal, is 105 mV m/N, along c. The largest shear coefficient of any cut is 11.1 pC/N in size, with the field along any direction 41° from c, and the shear in a plane that contains the field. The hydrostatic coefficient, which is the polarisation that an equal pressure on all sides gives, is 9.0 pC/N in size. For a field along the polar axis, in whichever sense gives the larger result, the least of the three principal strain coefficients is −2.2 pC/N.", "The lowest vibration at Γ, at 19 cm⁻¹, is too near zero to tell whether the crystal would distort.", "The remaining notes are on the crystal's structure and ground state.", "In r²SCAN+rVV10, a gap as narrow as this crystal's is often half the real one, or less."]}, "run_times": {"this_property": ["r²SCAN+rVV10 finite-difference Γ-point phonons with their ground state (18 atoms, 200 k-points): 3.5 min on 16 vCPUs (AMD EPYC).", "r²SCAN DFPT permittivity and Born charges with their ground state (18 atoms, 200 k-points, further k-points of its own for the field's response): 6 s on one H100 GPU.", "r²SCAN+rVV10 single point with Berry-phase polarisation, 5 runs (18 atoms, 288 k-points): 12 to 27 s each on 16 vCPUs (AMD EPYC), summing to 1.7 min.", "Together these used 83 vCPU-minutes and 6 s of an H100."]}}